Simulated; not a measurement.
{"formula": "Na3Ce2NpTe6", "space_group": "C2/m", "property": "magnetic ground state among collinear orders", "method": {"name": "r²SCAN+rVV10", "program": "dft", "known_error": "On compounds of Ce, Yb and the actinides in our tests, it told rightly whether a magnet has a net moment or is an antiferromagnet in 29 of 41, and gave moments to 30 of 43 that have no magnetic order."}, "notes": ["The moments are spins alone, and a site's is that within a sphere whose radius is about 0.4 of its atom's shortest bond.", "A label such as Te1 counts that element's sites, in the structure's order.", "The values with spin–orbit coupling rest on a further run, with no atom moved and the spins started along c. All the others leave it out. A small change in Ce's spin doesn't show that the coupling matters little.", "r²SCAN leaves the 4f electron of trivalent Ce at the Fermi level, which can make an insulator a metal. A partly filled 4f shell has several states in r²SCAN, and a calculation can end in one that is up to 0.1 eV per atom above the lowest.", "A partly filled 5f shell has several states in r²SCAN, and a calculation can end in one that is up to 0.1 eV per atom above the lowest, with another gap and another ranking of the magnetic orders.", "The moments on neptunium are the spins alone, without the orbital moment, which opposes the spin and is usually as large or larger. The real moments on neptunium, and their order, may be quite different, or they may vanish.", "The moment on Ce is the spin alone, without the orbital moment, which opposes the spin and is usually larger."], "caution": "Some of these results are doubtful; see the notes after them.", "values": {"magnetic_order": "ferromagnetic", "kind_of_order_is_decided_in_this_method": false, "net_moment_μB_per_formula_unit": 6.0, "magnetisation_T": 0.18, "site_moments_μB": {"Ce": 1.06, "Np": 3.82, "Te1": -0.03, "Te2": -0.03}, "with_spin_orbit": {"sizes_of_spin_moments_μB": {"Ce": 1.05, "Np": 3.68}, "net_spin_moment_μB_per_formula_unit": 5.87}, "without_it_on_the_same_k_points": {"sizes_of_spin_moments_μB": {"Ce": 1.06, "Np": 3.82}, "net_spin_moment_μB_per_formula_unit": 6.0}}, "structure": {"cell": {"a": 7.889, "b": 13.68, "c": 7.847, "beta": 109.63}, "sites": [["Na", "2a", 0, 0, 0], ["Na", "4g", 0, 0.3326, 0], ["Ce", "4h", 0, 0.1667, 0.5], ["Np", "2d", 0, 0.5, 0.5], ["Te", "4i", 0.2507, 0, 0.743], ["Te", "8j", 0.246, 0.3346, 0.7429]], "relaxed_in": "r²SCAN+rVV10", "starting_structure": "a calculated one from the Alexandria database"}, "ground_state": {"method": "r²SCAN+rVV10", "program": "dft", "energy_above_hull_meV_per_atom": 0}, "notes_on_the_results": {"notes": ["By their coarse meshes of k-points, the list's energies can be several meV off.", "The magnetic order is undecided, since the lowest states are too close to rank with confidence. One of them has opposed spins and no net moment, and the values are for another.", "No state is clearly lower than this one, of those found from 12 collinear starts. The list's distances and energies, per Ce or Np atom, are from rougher runs with fewer k-points, on the structure relaxed from parallel spins. With the full k-points, and relaxed only where that promised a gain, the best other state lies 0.1 meV per Ce or Np atom lower. That is so slight that parallel spins are shown by convention. The gap depends on the order: in r²SCAN+rVV10 and on the same k-points, another state, with opposed spins and no net moment, has a gap that is 0.10 eV wider. In the rougher runs, an opposed order at +3.6 meV per Ce or Np atom has a gap in r²SCAN+rVV10 that is 0.15 eV wider than parallel spins'. The list leaves out further states, from +2.0 up.", "Beside the open 4f shell of trivalent Ce, the gap in r²SCAN+rVV10 usually opens at the 4f levels, and one of this size was typically a third of HSE06's in our tests."]}}